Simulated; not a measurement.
{"formula": "GdAlO3", "space_group": "Imma", "property": "altermagnetism and spin splitting", "method": {"name": "r²SCAN", "program": "dft", "known_error": "Its classing of a given order agreed with a second analysis for all 137 antiferromagnets in our tests, so it is as sure as the calculated order and structure."}, "notes": ["The remaining notes are on the crystal's structure and ground state.", "The gap in r²SCAN is typically 20 to 30% too narrow, by our tests.", "r²SCAN can choose the wrong magnetic order, or give one to a crystal that really has none."], "values": {"is_altermagnet": false, "largest_spin_moment_within_a_sphere_μB": 6.86}, "measured": ["Measured on GdAlO3 (Pnma): ordered moment 6.1 μB (for Gd, below 0.83 of the Néel temperature, neutron diffraction)."], "structure": {"cell": {"a": 5.238, "b": 7.44, "c": 5.287}, "sites": [["Gd", "4e", 0, 0.25, 0.4908], ["Al", "4a", 0, 0, 0], ["O", "4e", 0, 0.25, 0.9221], ["O", "8g", 0.25, 0.0424, 0.25]], "relaxed_in": "r²SCAN", "starting_structure": "a guess, made by putting other elements into another crystal's structure, and relaxing or resizing it with learned potentials"}, "ground_state": {"method": "r²SCAN", "program": "dft", "energy_above_hull_meV_per_atom": 10, "magnetic_order": "antiferromagnetic"}, "notes_on_the_results": {"notes": ["In the calculated order, spins are opposed in all of the Gd–Gd pairs at 3.65 Å and in all at 3.72 Å. The real crystal's pattern can be another.", "It isn't an altermagnet, since an inversion takes one spin's atoms to the other's, which makes the two spins' bands the same at every k-point. None of the orders that were searched is one.", "The remaining notes are on the crystal's structure and ground state.", "The crystal lies 10 meV per atom above another structure of this formula, a measured one (COD 2014561) in space group Pnma."]}}